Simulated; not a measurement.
{"formula": "BaSrMgBi2", "space_group": "Cmc2_1", "property": "electric field gradients and quadrupole couplings", "method": {"name": "r²SCAN+rVV10", "program": "dft", "known_error": "In our tests on 74 crystals, 83 quadrupole couplings of various elements lay typically 10% from the measured ones, and within 25% four times in five, though small ones can be far off."}, "notes": ["The gradients are for atoms at rest. Vzz is the tensor's principal value of largest size. A coupling is the size of eQVzz/h, for the isotope's tabulated quadrupole moment Q (Stone, IAEA, INDC(NDS)-0833, 2021, and for Bi arXiv:2503.19488). A site's number counts its element's sites in the structure's order. The gradients are calculated with harder PAW data than usual, which can change the gradients at elements other than Bi by about a tenth.", "Spin–orbit coupling is left out, which can move the gradients at and beside Bi. In our tests it moved some heavy elements' by next to nothing, and Bi's in Bi₂Se₃ by over half.", "The remaining notes are on the crystal's structure and ground state.", "The ground state's two gaps alone don't show whether spin–orbit coupling has inverted the bands.", "Without spin–orbit coupling, the gap in r²SCAN+rVV10 of a compound of Pb, Bi or Po can be far wider than the real one, as it is in PbTe and Bi₂Te₃.", "With spin–orbit coupling a gap in r²SCAN+rVV10 is usually too narrow, unless the bands are inverted, so it needn't be nearer the real one than the gap without."], "caution": "Some of these results are doubtful; see the notes after them.", "structure": {"cell": {"a": 4.951, "b": 18.918, "c": 7.881}, "sites": [["Ba", "4a", 0, 0.201, 0], ["Sr", "4a", 0, 0.0228, 0.3029], ["Mg", "4a", 0, 0.4067, 0.1404], ["Bi", "4a", 0, 0.1667, 0.5471], ["Bi", "4a", 0, 0.4382, 0.5183]], "relaxed_in": "r²SCAN+rVV10", "starting_structure": "a guess, made by putting other elements into another crystal's structure, and relaxing or resizing it with learned potentials"}, "values": {"sites": {"Ba": {"Vzz_1e21_V_per_m2": 5.42, "asymmetry": 0.44, "isotope": "137Ba", "quadrupole_coupling_size_MHz": 30.9, "highest_NQR_line_MHz": 16.0}, "Sr": {"Vzz_1e21_V_per_m2": 2.68, "asymmetry": 0.21, "isotope": "87Sr", "quadrupole_coupling_size_MHz": 19.8, "highest_NQR_line_MHz": 3.29}, "Mg": {"Vzz_1e21_V_per_m2": 0.75, "asymmetry": 0.97, "isotope": "25Mg", "quadrupole_coupling_size_MHz": 3.61, "highest_NQR_line_MHz": 0.959}, "Bi1": {"Vzz_1e21_V_per_m2": -21.5, "asymmetry": 0.13, "Vzz_axis": "at 81° to its shortest bond (to Mg)", "isotope": "209Bi", "quadrupole_coupling_size_MHz": 220, "highest_NQR_line_MHz": 36.6}, "Bi2": {"Vzz_1e21_V_per_m2": 23.0, "asymmetry": 0.77, "Vzz_axis": "at 42° to its shortest bond (to Mg)", "isotope": "209Bi", "quadrupole_coupling_size_MHz": 235, "highest_NQR_line_MHz": 37.2}}}, "ground_state": {"method": "r²SCAN+rVV10", "program": "dft", "energy_above_hull_meV_per_atom": 0, "magnetic_order": "none"}, "notes_on_the_results": {"notes": ["By Löwdin's projections, Bi1's p orbital along the axis of Vzz holds 1.45 electrons, and the two across it 1.41 each on average; Bi2's p orbital along the axis of Vzz holds 1.38 electrons, and the two across it 1.40 each on average. These counts move charge from anions to cations, so they compare only between sites with like neighbours, and to about 0.03 electron. In our tests an imbalance of under 0.2 electron followed the gradient poorly.", "Where the asymmetry is near 1, Vzz's sign and axis say little."]}, "run_times": {"this_property": ["r²SCAN+rVV10 single point with electric field gradients (10 atoms, 135 k-points, 800 eV cutoff): 2.7 min on 4 vCPUs (AMD EPYC).", "r²SCAN+rVV10 single point (10 atoms, 135 k-points): 61 s on 4 vCPUs (AMD EPYC).", "Together these used 15 vCPU-minutes."]}}